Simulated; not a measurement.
{"formula": "NaVS2", "space_group": "R-3m", "property": "magnetocrystalline anisotropy and orbital moments", "method": {"name": "r²SCAN with spin–orbit coupling, in the projected form, by second variation, summed by tetrahedra", "program": "dft", "known_error": "On 20 ferromagnetic metals in our tests, given their measured structures and orders, it had the measured easy direction for 16 and the anisotropy constant within a factor of two for 10, but another order can reverse its sign. r²SCAN has no unique form for spins that can tilt. On 60 random magnets with small cells, in the DFT code but with smearing, older PAW data and coarser k-meshes, the spin–orbit part in its multicollinear form, which we trust less, differed from the projected form's by a median of 21%, and had the other sign for 6. In the projected form, second variation came within 10% of self-consistent runs for 56 of the 58 of those that had both."}, "notes": ["The anisotropy is for 0 K, and includes the dipolar energy. We haven't tested the orbital moments against measurements.", "The remaining notes are on the crystal's structure and ground state.", "Without a U, r²SCAN can turn an insulating sulfide or selenide with moments into a metal, as r²SCAN did GaV₄S₈ in our tests, though most such metals had no gap in HSE06 either.", "r²SCAN can give a metal moments that are too large, or that the real one lacks, and can choose the wrong order."], "caution": "Some of these results are doubtful; see the notes after them.", "structure": {"cell": {"a": 3.577, "c": 19.586}, "sites": [["Na", "3a", 0, 0, 0], ["V", "3b", 0, 0, 0.5], ["S", "6c", 0, 0, 0.2355]], "relaxed_in": "r²SCAN", "starting_structure": "a calculated one from the Materials Project"}, "values": {"anisotropy_constant_MJ_per_m3": 0.0079, "anisotropy_energy_meV_per_magnetic_atom": 0.0036, "hard_axis": "[0.50 1 −0.01]", "direction_is_clear_of_the_k_point_error": false, "spin_magnetisation_T": 0.32, "orbital_moments_μB": {"spins along a": {"V": -0.04}, "spins along [124]": {"V": -0.04}}}, "ground_state": {"method": "r²SCAN", "program": "dft", "energy_above_hull_meV_per_atom": 0, "magnetic_order": "ferromagnetic", "kind_of_order_is_decided_in_this_method": false}, "notes_on_the_results": {"notes": ["Spin–orbit coupling is added to the collinear state by second variation. In r²SCAN the spin moments within atomic spheres are V 1.78, S −0.04 μB.", "The easiest direction comes out as a. Spins along [124] cost 0.0036 meV per magnetic atom more, and along [0.50 1 −0.01], the hardest, 0.1672. The barrier between the first two is K = 0.0079 MJ/m³, to within about 0.0050 from the k-points and how they are summed. K is too near its error, so which direction is easier isn't settled. The order has less symmetry than the crystal, and these directions are for one of its domains.", "In meV per magnetic atom, the energy along [124] less that along a is made of −0.0169 from spin–orbit coupling in second variation with smearing, +0.0011 from removing the smearing and +0.0195 from the dipolar fields between the atoms (without a sample's shape). Half the change in each element's spin–orbit energy is Na −0.0001, V −0.0117, S −0.0053. That splits what two elements cause together equally between them, and would add up to the first part if second order were exact.", "Orbital moments are means over a site's atoms, projected on orthogonalised (Löwdin) atomic orbitals, in second variation, and positive where parallel to the atom's spin.", "The anisotropy field 2|K|/M would be 0.062 T and the hardness 0.31, but no field, magnetic hardness or energy product is given as a value, since K's sign isn't settled.", "The dipolar part is summed over the spin density of the run without spin–orbit coupling. It leaves out each atom's field on itself, taking an atom to be all the points that lie nearest to it. With touching spheres as the atoms, it would be +0.0178 meV per magnetic atom, in place of +0.0195.", "In its projected form, r²SCAN sees the spin density only along the direction that is being tested, so a tilt of the spins away from that direction has no exchange field.", "The finest k-mesh has 1,152 points. The directions' energies are summed on it by tetrahedra, which have no smearing but converge more slowly with the k-mesh. The density, the spin and orbital moments and the elements' shares have a Gaussian smearing of 0.1 eV. The PAW data and the cutoff, of 429 eV, are the defaults of the DFT code.", "The remaining notes are on the crystal's structure and ground state.", "The magnetic order is undecided, since the lowest states are too close to rank with confidence.", "A distortion to a lower symmetry strains the crystal by up to 1.5%, which is averaged out in the structure that is given."]}, "run_times": {"this_property": ["r²SCAN single point (16 atoms, 144 k-points, spin-polarised): 30 s on 8 vCPUs (Intel Xeon).", "NumPy and SciPy, dipolar sum over the spin density: 5 s on 8 vCPUs (Intel Xeon).", "r²SCAN single point with force-theorem magnetic anisotropy, continued from the converged state (16 atoms, 144 k-points, 1,152-point k-mesh for the non-self-consistent bands, spin-polarised): 6.4 min on 8 vCPUs (Intel Xeon).", "Together these used 56 vCPU-minutes."]}}